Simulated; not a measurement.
{"formula": "MgPd2Zn", "space_group": "P4/mmm", "property": "orbital make-up of the electronic states", "method": {"name": "r²SCAN, with Löwdin's projections of the states", "program": "our DFT code", "known_error": "In our tests on 61 crystals, our DFT code and VASP agreed within 0.05 eV on a centre and 1 point on a share nine times in ten, but another choice of orbitals often changes a share by 10 to 60% of itself, and typically moves a centre by 0.1 eV, or by 0.3 for an early metal's d and 0.7 for a metal's p."}, "notes": ["Our DFT code projects the states on free atoms' orbitals, made orthogonal by Löwdin's method, and our own script averages over energy, so counts and shares are approximate.", "A shell's centre is the mean energy of the middle 80% of its filled states, over all its element's atoms, and its marks are the means around their 10% and 90% points. Its count includes its share of the bonds, so a formally empty shell has one too.", "In our tests against measurement (in arXiv:1505.05245 and arXiv:2007.11150), r²SCAN put the d states of Zn and Cd 1.6 to 3.2 eV too high.", "Energies are from the Fermi level, and states are counted down to −12 eV, or −17 for Zn 3d. A shell may have gaps between its marks, so its centre is a mean and needn't be a level. Weight in a distant band can pull a mark far out, and the centre too.", "Densities of states are of both spins, and are converged to about 5%, except beside narrow peaks and in dips. Those at the Fermi level are averaged over about 0.1 eV, so beside a steep edge they take in its tail."], "caution": "Some of these results are doubtful; see the notes after them.", "structure": {"cell": {"a": 4.14, "c": 3.418}, "sites": [["Mg", "1a", 0, 0, 0], ["Pd", "2e", 0, 0.5, 0.5], ["Zn", "1c", 0.5, 0.5, 0]], "relaxed_in": "r²SCAN", "starting_structure": "a calculated one from the Open Quantum Materials Database"}, "values": {"filled_shells": {"Pd 4d": {"electrons_per_atom": 9.6, "centre_eV": -3.36, "lower_mark_eV": -5.0, "upper_mark_eV": -2.1}, "Zn 3d": {"electrons_per_atom": 10.0, "centre_eV": -7.46, "lower_mark_eV": -7.6, "upper_mark_eV": -6.9}}, "states_at_the_fermi_level_per_eV_per_atom": 0.22, "mean_states_per_eV_per_atom_in_ranges_from_the_fermi_level": {"−1.5 to 0 eV": 0.25, "−0.3 to 0 eV": 0.19, "0 to 0.3 eV": 0.23, "0 to 1.5 eV": 0.31}, "shares_at_the_fermi_level_percent": {"Pd 4d": 21, "Zn 3d": 1, "the rest": 79}, "states_at_the_fermi_level_per_eV_per_atom_of_its_element": {"Pd 4d": 0.091, "Zn 3d": 0.008}}, "ground_state": {"method": "r²SCAN", "program": "our DFT code", "energy_above_hull_meV_per_atom": 0, "magnetic_order": "none"}, "notes_on_the_results": {"notes": ["Within 1.5 eV of the Fermi level the density of states, per eV and atom and averaged over about 0.1 eV, is highest (0.41) at +0.50 eV. Within 1.5 eV of the Fermi level it is lowest (0.17) at −0.45 eV.", "The rest of the states lies in shells that aren't named, such as most elements' outer s, or in no orbital, as between the atoms. At the Fermi level it is so large that the named shells are a poor description. Most metals' empty p shells aren't projected on, so their neighbours' counts and shares take in part of that weight.", "The remaining notes are on the crystal's structure and ground state.", "The crystal's relaxation began in space group Cmmm with 4 atoms in the primitive cell, and ended within 0.03 Å of the higher symmetry of space group P4/mmm."]}, "run_times": {"this_property": ["Our DFT code, r²SCAN single point with density of states (4 atoms, 810 k-points, 4,864-point k-mesh for the density of states): 25 s on 4 vCPUs (Intel Xeon)."]}}